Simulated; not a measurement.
{"material": "amorphous SiO₂/largely crystalline HfO₂ with an oxide layer of 75% Ti and 25% Tc", "family": "dipole layers between amorphous silica and largely crystalline hafnia", "design": {"dopant": "Tc", "codopant": "Ti", "share": 75}, "added_cations_1e14_per_cm2": {"Tc": 1.81, "Ti": 5.44}, "method": "Learned potentials made this structure. NEP89 quenched the two films, and PET-MAD relaxed them, and then, with every mass set to 25 u, melted the middle of the stack at 5000 K, held it at 3200 K for 4.5 ps, cooled it to 1400 K in 9 ps and then to 100 K, and relaxed it. r²SCAN at 500 eV (PAW, Γ point, dipole correction) then relaxed it for up to 12 steps, towards 0.12 eV/Å. Atoms tagged 0 stayed where the potentials put them, and those tagged 2 moved as one body. The undoped stacks' and crystalline oxides' values were calculated beforehand in the DFT code, with the same PAW files. A threshold shift is the vacuum step of a blank, which is the same stack with a layer of HfO₂, less this stack's. In trials with Tc alone, no chain of bonds joined the silica to the hafnia in 8 of 11 cells. The shift of such a cell is that of two separate faces with the oxide between them, and not of a bonded gate stack.", "check_against_measurements": "This method missed its check: for six elements, differences between mean shifts were 0.32 V off, where 0.25 was allowed and predicting no change gives 0.44. That supports a large change's direction, and not its size. The other quantities are unchecked. No measured shift was compared for Tc. Measured with Ti alone, in other stacks: about +0.25 V for 1 nm of its oxide (Maeng et al., Applied Physics Letters 96, 082905, 2010).", "limits": "There is no silicon channel, gate metal or fixed charge, and the layer was put at the interface by hand. The potentials have no explicit long-range electrostatics. PET-MAD's energies favour large dipoles more than r²SCAN's do, so it probably exaggerates differences between layers. The slab's free faces can set its gap. The melt's height is fixed by an assumed volume for each oxide, which the added thickness mostly repeats.", "note": "This is one small glass. Its step scatters from glass to glass by 0.6 to 1.2 V, depending on the layer, so only the mean of many is a prediction. A state's shares are as the DFT code divides it among the atoms, and another division would give other shares.", "zero_of_the_shifts": "The blank only adds HfO₂ to HfO₂, which should shift nothing, yet its vacuum step lies 0.26 ± 0.05 V from that of the stack with no layer, for an unknown cause. So the zero of these shifts is unsure by about that much, and those from the blank were mostly more negative than the measured ones.", "threshold_shift_of_all_cells_V": {"mean": -0.349, "standard_error": 0.079, "cells": 114, "mean_from_the_stack_with_no_layer": -0.101}, "r2SCAN": {"vacuum_step_hafnia_less_silica_eV": 0.185, "slab_gap_eV": 0.683, "highest_filled_state_shares": {"O": 0.95, "Si": 0.0, "Hf": 0.05, "Tc": 0.0, "Ti": 0.0}, "lowest_empty_state_shares": {"O": 0.49, "Si": 0.01, "Hf": 0.0, "Tc": 0.47, "Ti": 0.03}, "threshold_shift_V": -1.574, "largest_force_left_eV_per_angstrom": 0.095, "dopants": {"Tc": {"effective_coordination_number": 3.98, "oxygen_bond_angstrom": 1.728, "share_of_its_oxygens_on_Si": 0.25, "share_of_its_oxygens_on_Hf": 0.25}, "Ti": {"effective_coordination_number": 4.05, "oxygen_bond_angstrom": 1.839, "share_of_its_oxygens_on_Si": 0.41, "share_of_its_oxygens_on_Hf": 0.41}}, "Si_O_Si_bridges": 41, "oxygens_on_one_Si": 14, "O_O_bonds": 0}, "structure_from_the_learned_potentials": {"cell_angstrom": [10.5, 10.5, 30.0], "elements": "O O O Si O O Si Si O O O O O O Si O O Si Si O O O Si O O Si Si Si Si O O O Si Si O O O O O O O O O Si O Si O O O O O O Si Si Si O Si O Si O Si O O Si O Si Si O O O O O O O Hf O O O Hf O O O Hf O O O O Hf Hf Hf O Hf Hf Hf O Hf Hf O Hf O Hf Hf O O O Hf Hf O O O O O Hf O O O Hf O O O Hf Hf O Hf O Hf Hf O O O O O O O O O Hf O O O O O O O O O Tc Ti Tc O O O Ti O O O O O O O O Ti O Ti O Ti O O O Ti O", "tags": "001010111011001110000110000011110101011110001100110011000111111100001100212122211211121222112121112111212212211112122212222121111112221122221212111111111111111111111111111", "positions_angstrom": [[1.993, 1.491, 8.985], [4.124, 2.274, 7.588], [9.743, 9.198, 13.894], [9.264, 4.665, 6.064], [8.838, 8.853, 10.16], [5.684, 2.677, 5.556], [4.773, 10.363, 9.614], [3.478, 4.808, 11.001], [8.039, 0.832, 10.373], [8.797, 4.752, 7.618], [6.933, 6.108, 16.423], [0.684, 5.527, 9.359], [2.145, 7.383, 8.048], [10.11, 0.345, 8.74], [6.165, 5.655, 10.442], [8.274, 7.639, 12.506], [3.177, 3.61, 9.939], [0.971, 0.713, 7.977], [4.201, 2.12, 5.982], [4.209, 0.537, 5.62], [8.827, 8.846, 6.073], [4.13, 4.148, 12.356], [8.707, 10.26, 9.341], [0.707, 1.694, 6.695], [6.186, 9.282, 6.053], [2.077, 8.446, 6.815], [9.853, 7.606, 6.383], [4.667, 9.713, 6.441], [6.535, 0.718, 11.008], [5.284, 5.83, 14.185], [6.52, 5.053, 11.921], [6.657, 4.635, 9.276], [0.854, 7.152, 9.013], [9.982, 4.897, 10.236], [7.365, 2.613, 7.687], [4.567, 5.784, 10.302], [4.688, 10.034, 8.029], [3.316, 10.022, 10.227], [9.088, 6.178, 10.578], [1.058, 7.89, 10.425], [0.768, 0.058, 12.096], [10.065, 7.369, 8.009], [2.804, 2.816, 5.409], [7.881, 3.848, 8.605], [5.354, 1.386, 10.02], [5.508, 4.633, 13.138], [1.689, 9.894, 7.42], [1.978, 3.761, 7.686], [0.141, 4.285, 11.626], [6.791, 7.132, 10.301], [3.549, 8.567, 6.14], [7.71, 10.076, 8.076], [10.397, 0.082, 13.454], [1.608, 7.252, 11.853], [2.926, 2.761, 8.555], [8.186, 3.61, 5.39], [1.425, 3.113, 6.301], [5.943, 9.706, 10.615], [7.502, 1.837, 17.362], [9.35, 9.986, 18.983], [8.244, 7.53, 10.89], [6.55, 1.22, 12.549], [3.528, 0.806, 12.744], [9.499, 7.642, 13.592], [9.304, 6.249, 5.647], [7.235, 2.443, 6.065], [7.643, 9.903, 6.466], [7.726, 0.898, 5.774], [9.049, 3.644, 9.76], [2.319, 5.819, 11.55], [0.268, 4.088, 5.73], [0.856, 7.983, 5.832], [8.265, 4.836, 24.557], [9.471, 8.257, 20.926], [1.721, 3.083, 24.181], [6.76, 1.135, 20.258], [8.263, 1.337, 24.553], [0.25, 10.084, 22.796], [9.636, 8.333, 23.082], [1.69, 1.239, 20.549], [5.406, 8.142, 17.081], [0.248, 3.085, 22.794], [5.358, 7.917, 19.204], [8.937, 1.923, 18.053], [7.684, 1.931, 15.677], [2.973, 10.091, 22.598], [1.931, 4.443, 17.189], [1.722, 10.084, 24.183], [1.722, 6.583, 24.177], [6.973, 6.584, 24.185], [3.734, 3.102, 18.996], [2.504, 3.202, 20.54], [4.388, 8.336, 23.079], [2.855, 10.071, 20.402], [3.016, 8.336, 24.549], [8.069, 10.284, 20.529], [8.04, 6.74, 20.404], [4.202, 8.24, 20.928], [6.969, 3.083, 24.182], [4.098, 1.319, 17.304], [5.196, 1.554, 19.166], [0.016, 4.906, 18.886], [0.573, 1.335, 24.609], [3.648, 6.771, 18.757], [3.016, 4.833, 24.548], [9.636, 1.334, 23.082], [0.027, 1.223, 19.215], [5.825, 8.338, 24.61], [5.498, 3.083, 22.791], [1.653, 8.306, 20.55], [9.547, 1.187, 20.959], [3.285, 7.003, 15.899], [5.013, 10.13, 16.751], [2.974, 6.586, 22.593], [9.293, 5.156, 20.456], [5.5, 6.586, 22.795], [4.383, 1.333, 23.082], [0.575, 4.837, 24.607], [9.22, 6.913, 14.989], [8.224, 10.084, 22.598], [6.971, 10.084, 24.182], [9.634, 4.834, 23.082], [8.266, 8.334, 24.555], [3.533, 3.24, 16.94], [0.575, 8.331, 24.608], [2.811, 6.511, 20.584], [0.115, 8.414, 19.191], [6.333, 6.252, 19.622], [1.482, 5.062, 20.421], [0.743, 3.108, 19.225], [4.44, 5.027, 16.881], [8.222, 6.584, 22.599], [0.25, 6.584, 22.788], [5.824, 4.834, 24.606], [4.122, 1.322, 20.928], [0.091, 9.153, 16.719], [4.387, 4.834, 23.077], [5.822, 1.334, 24.608], [2.969, 3.08, 22.594], [3.015, 1.336, 24.557], [3.928, 4.84, 21.046], [8.22, 3.088, 22.598], [1.423, 10.02, 18.712], [5.502, 10.085, 22.789], [6.066, 3.267, 13.853], [6.962, 8.628, 20.192], [0.119, 3.925, 13.398], [2.558, 10.114, 11.867], [1.303, 10.322, 16.445], [2.865, 9.617, 16.395], [0.862, 5.045, 14.373], [5.238, 0.352, 14.902], [7.741, 2.144, 13.942], [1.116, 1.422, 17.072], [9.434, 4.859, 17.15], [8.919, 3.73, 13.842], [9.193, 1.15, 13.439], [8.964, 7.137, 18.49], [4.454, 9.971, 18.976], [6.696, 0.367, 17.539], [1.018, 2.537, 13.61], [8.656, 6.365, 16.712], [1.01, 0.235, 14.703], [5.162, 6.405, 15.948], [2.593, 8.376, 12.469], [2.639, 6.158, 17.295], [6.344, 2.811, 17.929], [1.042, 6.717, 18.279], [3.654, 2.654, 14.989], [4.66, 1.699, 13.891], [0.314, 7.047, 12.806]]}, "structure_after_r2SCAN": {"cell_angstrom": [10.5, 10.5, 30.0], "elements": "O O O Si O O Si Si O O O O O O Si O O Si Si O O O Si O O Si Si Si Si O O O Si Si O O O O O O O O O Si O Si O O O O O O Si Si Si O Si O Si O Si O O Si O Si Si O O O O O O O Hf O O O Hf O O O Hf O O O O Hf Hf Hf O Hf Hf Hf O Hf Hf O Hf O Hf Hf O O O Hf Hf O O O O O Hf O O O Hf O O O Hf Hf O Hf O Hf Hf O O O O O O O O O Hf O O O O O O O O O Tc Ti Tc O O O Ti O O O O O O O O Ti O Ti O Ti O O O Ti O", "tags": "001010111011001110000110000011110101011110001100110011000111111100001100212122211211121222112121112111212212211112122212222121111112221122221212111111111111111111111111111", "positions_angstrom": [[1.993, 1.491, 8.985], [4.124, 2.274, 7.588], [9.575, 9.238, 13.67], [9.264, 4.665, 6.064], [8.834, 8.852, 10.129], [5.684, 2.677, 5.556], [4.74, 10.313, 9.612], [3.466, 4.82, 10.966], [8.017, 0.839, 10.333], [8.797, 4.752, 7.618], [6.879, 5.816, 16.196], [0.69, 5.524, 9.364], [2.145, 7.383, 8.048], [10.11, 0.345, 8.74], [6.129, 5.66, 10.331], [8.159, 7.586, 12.401], [3.162, 3.612, 9.924], [0.971, 0.713, 7.977], [4.201, 2.12, 5.982], [4.209, 0.537, 5.62], [8.827, 8.846, 6.073], [4.158, 4.116, 12.262], [8.71, 10.263, 9.328], [0.707, 1.694, 6.695], [6.186, 9.282, 6.053], [2.077, 8.446, 6.815], [9.853, 7.606, 6.383], [4.667, 9.713, 6.441], [6.515, 0.69, 10.946], [5.3, 5.857, 13.96], [6.544, 5.018, 11.768], [6.614, 4.636, 9.171], [0.854, 7.152, 9.013], [9.969, 4.904, 10.226], [7.365, 2.613, 7.687], [4.528, 5.806, 10.24], [4.688, 10.034, 8.029], [3.286, 9.899, 10.157], [9.065, 6.187, 10.492], [1.066, 7.895, 10.416], [0.722, 0.039, 11.926], [10.065, 7.369, 8.009], [2.804, 2.816, 5.409], [7.881, 3.848, 8.605], [5.302, 1.346, 10.002], [5.546, 4.608, 13.001], [1.689, 9.894, 7.42], [1.978, 3.761, 7.686], [0.108, 4.303, 11.636], [6.766, 7.128, 10.14], [3.549, 8.567, 6.14], [7.71, 10.076, 8.076], [10.354, 0.077, 13.288], [1.582, 7.243, 11.853], [2.926, 2.761, 8.555], [8.186, 3.61, 5.39], [1.425, 3.113, 6.301], [5.936, 9.672, 10.584], [7.457, 1.663, 17.179], [9.312, 9.749, 18.658], [8.191, 7.52, 10.793], [6.534, 1.198, 12.473], [3.509, 0.784, 12.553], [9.396, 7.657, 13.466], [9.304, 6.249, 5.647], [7.235, 2.443, 6.065], [7.643, 9.903, 6.466], [7.726, 0.898, 5.774], [9.027, 3.645, 9.769], [2.308, 5.812, 11.558], [0.268, 4.088, 5.73], [0.856, 7.983, 5.832], [8.187, 4.571, 24.268], [9.391, 8.004, 20.614], [1.643, 2.818, 23.892], [6.731, 0.85, 19.959], [8.185, 1.072, 24.264], [0.172, 9.82, 22.506], [9.558, 8.069, 22.793], [1.643, 0.95, 20.228], [5.407, 7.938, 16.812], [0.17, 2.821, 22.505], [5.294, 7.677, 18.935], [8.907, 1.778, 17.82], [7.655, 1.794, 15.492], [2.894, 9.826, 22.309], [1.908, 4.186, 16.939], [1.644, 9.819, 23.894], [1.644, 6.318, 23.888], [6.894, 6.319, 23.896], [3.674, 2.846, 18.765], [2.42, 2.977, 20.276], [4.31, 8.071, 22.79], [2.815, 9.806, 20.127], [2.938, 8.071, 24.26], [8.037, 9.998, 20.246], [7.944, 6.469, 20.133], [4.127, 7.996, 20.634], [6.89, 2.818, 23.892], [4.12, 1.121, 17.029], [5.144, 1.306, 18.937], [-0.048, 4.623, 18.57], [0.495, 1.07, 24.32], [3.55, 6.572, 18.464], [2.938, 4.568, 24.258], [9.558, 1.069, 22.793], [-0.017, 0.976, 18.946], [5.747, 8.073, 24.32], [5.42, 2.818, 22.502], [1.575, 8.065, 20.215], [9.49, 0.918, 20.662], [3.212, 6.81, 15.644], [5.016, 9.939, 16.489], [2.896, 6.321, 22.304], [9.204, 4.905, 20.096], [5.422, 6.321, 22.506], [4.305, 1.068, 22.792], [0.497, 4.572, 24.318], [9.124, 6.908, 14.839], [8.146, 9.82, 22.309], [6.893, 9.819, 23.892], [9.556, 4.57, 22.793], [8.188, 8.069, 24.266], [3.566, 3.069, 16.745], [0.497, 8.067, 24.319], [2.739, 6.259, 20.306], [0.028, 8.143, 18.881], [6.241, 5.999, 19.317], [1.398, 4.842, 20.093], [0.693, 2.854, 18.976], [4.418, 4.856, 16.637], [8.144, 6.319, 22.31], [0.172, 6.319, 22.498], [5.746, 4.569, 24.317], [4.069, 1.031, 20.654], [0.128, 8.878, 16.369], [4.309, 4.569, 22.788], [5.744, 1.069, 24.319], [2.891, 2.815, 22.305], [2.936, 1.071, 24.268], [3.832, 4.587, 20.741], [8.142, 2.823, 22.308], [1.392, 9.728, 18.328], [5.424, 9.82, 22.5], [6.128, 3.272, 13.727], [6.892, 8.369, 19.907], [0.122, 3.96, 13.413], [2.504, 10.059, 11.786], [1.318, 10.095, 16.248], [2.888, 9.438, 16.062], [0.849, 5.113, 14.356], [5.224, 0.182, 14.65], [7.752, 2.148, 13.811], [1.134, 1.198, 16.881], [9.415, 4.646, 16.804], [8.945, 3.774, 13.888], [9.239, 1.241, 13.233], [8.85, 6.919, 18.213], [4.401, 9.738, 18.669], [6.697, 0.174, 17.268], [1.032, 2.59, 13.637], [8.582, 6.157, 16.485], [0.964, 0.142, 14.518], [5.134, 6.268, 15.758], [2.55, 8.361, 12.495], [2.549, 5.944, 17.013], [6.282, 2.623, 17.719], [0.922, 6.468, 17.932], [3.709, 2.545, 14.775], [4.708, 1.587, 13.699], [0.238, 7.049, 12.732]]}, "run_times": ["melt and quench of 2 cells with the learned potential PET-MAD, 64 runs (171 atoms): 2,274 to 5,690 s each on 4 vCPUs (AMD EPYC, Intel Xeon).", "r²SCAN relaxation, 128 runs (171 atoms): 137 to 883 s each on 16 vCPUs (AMD EPYC, Intel Xeon).", "HSE06 single point, 3 runs (171 atoms): 1,009 to 1,162 s each on 16 vCPUs (AMD EPYC)."]}